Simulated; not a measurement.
{"material": "amorphous HfO₂", "defect": "Br in place of O", "method": "These results are calculated by density functional theory, in the hybrid HSE06 unless a key names another functional. The film is modelled by 6 periodic cells, with no surface, which were chosen from 12 for a low energy and a wide gap. First the learned potential PET-MAD-S 1.6 quenched them from the melt at about 70 K/ps, with springs to keep hot anions from pairing. r²SCAN then aged each by keeping whichever of over 100 local disturbances lowered it, and r²SCAN+rVV10 relaxed it to zero stress. Plain r²SCAN then relaxed its atoms once more. Each site is a random O atom of a cell. The film only relaxes about the defect, and isn't melted or annealed with it, so an impurity that was there during growth may be bonded otherwise. Our plane-wave PAW DFT code relaxed each charge at fixed volume and spin, first in r²SCAN (500 eV) from distorted starts and from the neighbouring charges' structures, and then in HSE06 (450 eV) from the best of those, at Γ. Spin–orbit coupling and zero-point motion are left out. Charged cells have Kumagai and Oba's correction, and vertical levels that of Gake et al., both in our own code, with the film's dielectric constants from perturbation theory in r²SCAN, at Γ in one to three of its cells.", "known_error": "In our tests, mostly on vacancies, H and main-group guests in oxides and nitrides, a site's thermodynamic level in HSE06 moved by 0.05 eV in VASP at the same structures (root mean square), by 0.2 in a cell four times as large, and by 0.2 with 60% more starts, which moved a mean of six sites by 0.1. Most hardly moved, and a few by 1 eV or more. Those starts moved HSE06's vertical levels by 0.4 eV, and formation energies in both HSE06 and r²SCAN by 0.2, apart from two sites in Si₃N₄. Where we compared them, HSE06's gaps of such cells lay from about 1.5 eV under measured ones (SiO₂ and AlN) to about 1 over (Nb₂O₅), so whether a level near an edge is in a real film's gap isn't settled.", "check_against_measurements": "In HSE06, eleven vertical levels in amorphous oxides were 0.9 eV from measured absorption, photoemission and detrapping energies (root mean square), which misses our bar of 0.6, though an absorption also has the attraction that these leave out. The error in a change was 1.2 eV, against 2.1 for predicting none. HSE06's thermodynamic levels in two silicate glasses failed against redox potentials in melts: under 80% of pairs were in order, and changes were worse than predicting none. A melt compensates each charge and these cells don't, and the errors follow the defect's charge, by about 1 eV for each unit.", "definitions": "A level is the Fermi level at which two relaxed charges are equal in energy, whatever barrier lies between them. A vertical level keeps the atoms of its first charge, and has no attraction between electron and hole. Each method's edges are its own highest filled and lowest empty levels of the same cell with nothing added. They can be tail states, and they and the film's own traps can lie on the miscoordinated atoms that a fast quench leaves. U is the level at which a charge gains an electron less that at which it loses one. It is given only at sites where every carrier is on or beside the defect, so its mean needn't be the difference of the mean levels. A carrier counts as spread if under about half of it lies in a sphere of 15 atoms' volume. So small a cell can't hold a shallow, hydrogen-like state. A state with no unpaired electron is spin-restricted. Each method has its own state of each charge, which is the lowest that it found, except that one with a spread carrier has to be 0.7 eV lower to count, and one with a carrier trapped elsewhere 0.5 eV. Charges that weren't tried can be lower, as the film itself can trap further carriers. A bond is any contact within 0.45 Å of the covalent radii's sum that no third atom bridges at over 80°. Formation energies have the Fermi level at the method's own valence edge, and exchange atoms with solid Br₂ and O₂ molecules. They leave out what the glass itself gained, where undoing the defect shows a gain. An atom's spin or share is that in its Voronoi cell.", "charges_tried": ["+1", "0", "−1"], "site": "1 of 6", "place_angstrom": [0.52, 9.84, 9.56], "bonds_of_the_O_that_was_there_in_r2scan": "Hf at 2.10, Hf at 2.11, Hf at 2.12, Hf at 2.20 Å", "the_host_cells_atoms_by_number_of_bonds_in_r2scan": {"Hf": {"6": 14, "7": 14, "8": 8}, "O": {"2": 1, "3": 41, "4": 29, "5": 1}}, "structure_before_relaxing_made_from_the_r2scan_host": {"lattice_angstrom": [[10.566, 0.143, -0.157], [0.142, 10.863, -0.103], [-0.16, -0.101, 11.085]], "positions_angstrom": {"Hf1": [2.83, 9.88, 4.2], "Hf2": [1.1, 7.46, 5.82], "Hf3": [1.39, 3.92, 6.67], "Hf4": [3.85, 0.9, 6.82], "Hf5": [7.63, 8.93, 0.02], "Hf6": [0.51, 0.97, 2.54], "Hf7": [5.43, 5.91, 0.82], "Hf8": [6.88, 2.79, 9.57], "Hf9": [0.2, 3.37, 9.79], "Hf10": [7.76, 5.95, 9.0], "Hf11": [4.7, 8.28, 9.58], "Hf12": [6.27, 1.46, 5.02], "Hf13": [2.4, 4.17, 1.29], "Hf14": [4.3, 10.54, 1.34], "Hf15": [9.91, 8.02, 3.05], "Hf16": [9.15, 10.54, 5.29], "Hf17": [3.37, 2.3, 9.87], "Hf18": [4.66, 7.24, 6.59], "Hf19": [7.89, 0.35, 2.36], "Hf20": [9.37, 0.56, 10.02], "Hf21": [6.86, 10.21, 8.13], "Hf22": [10.09, 8.23, 8.78], "Hf23": [8.76, 3.55, 6.16], "Hf24": [6.33, 8.5, 3.11], "Hf25": [0.06, 4.59, 3.46], "Hf26": [2.98, 2.38, 4.25], "Hf27": [1.3, 10.69, 7.79], "Hf28": [5.25, 2.62, 1.64], "Hf29": [8.43, 3.65, 1.19], "Hf30": [0.07, 6.25, 0.44], "Hf31": [7.87, 7.48, 5.91], "Hf32": [2.57, 5.91, 9.0], "Hf33": [5.49, 4.24, 6.86], "Hf34": [1.37, 9.25, 11.39], "Hf35": [6.95, 5.21, 3.91], "Hf36": [3.57, 5.76, 3.68], "O37": [3.37, 9.23, 10.92], "O38": [9.57, 8.49, 5.09], "O39": [4.22, 0.54, 4.81], "O40": [8.63, 4.25, 3.15], "O41": [2.27, 2.12, 6.36], "O42": [9.65, 5.28, 9.69], "O43": [1.65, 5.54, 2.61], "O44": [7.63, 1.1, 8.89], "O45": [7.4, 4.0, 7.93], "O46": [3.64, 5.94, 1.58], "O47": [0.39, 12.24, 8.94], "O48": [6.81, 3.52, 5.24], "O49": [5.11, 5.43, 5.17], "O50": [10.19, 3.73, 7.6], "O51": [8.99, 2.66, 10.37], "O52": [10.46, 3.65, 5.08], "O53": [4.62, 2.68, 5.79], "O54": [3.1, 7.26, 5.18], "O55": [4.35, 1.15, 11.2], "O56": [5.33, 8.9, 7.7], "O57": [0.48, 11.11, 0.58], "O58": [2.15, -0.59, 2.12], "O59": [1.9, 2.61, -0.04], "O60": [2.14, 3.74, 8.69], "O61": [1.23, 8.68, 4.12], "O62": [7.28, 10.46, 4.15], "O63": [7.04, 4.73, 10.56], "O64": [3.84, 1.41, 2.5], "O65": [6.16, 7.8, 1.01], "O66": [2.97, 0.69, 8.67], "O67": [1.38, 2.88, 2.81], "O68": [6.01, 9.84, 10.01], "O69": [10.43, 4.32, 0.96], "O70": [8.49, 10.78, 0.35], "O71": [8.93, 7.05, 7.67], "O72": [0.64, 8.7, 7.35], "O73": [0.51, 8.13, 1.46], "O74": [8.61, 9.6, 9.19], "O75": [5.5, 6.5, 3.01], "O76": [8.98, 7.48, 10.52], "O77": [10.68, 6.4, 4.44], "O78": [6.57, 1.85, 3.04], "O79": [4.28, 3.85, 0.23], "O80": [2.4, 4.37, 4.91], "O81": [1.57, 5.08, 10.73], "O82": [3.95, 5.31, 7.51], "O83": [3.97, 3.81, 2.96], "O84": [7.83, 7.12, 3.82], "O85": [8.25, 5.44, 5.61], "O86": [5.99, 8.08, 5.23], "O87": [9.84, 10.76, 3.3], "O88": [0.06, 11.17, 6.43], "O89": [6.11, -0.6, 1.78], "O90": [9.62, 6.34, 2.04], "O91": [6.39, 6.3, 7.3], "O92": [4.21, 6.37, 10.19], "O93": [3.28, 7.69, 8.19], "O94": [6.61, 7.43, 9.67], "O95": [6.91, 2.36, 0.45], "O96": [5.85, 0.65, 6.95], "O97": [9.22, 1.97, 2.02], "O98": [1.09, 7.4, 10.07], "O99": [8.2, 1.56, 5.74], "O100": [6.47, 4.42, 1.95], "O101": [8.0, 9.49, 6.66], "O102": [8.29, 8.94, 2.13], "O103": [1.32, 5.94, 7.26], "O104": [1.69, 0.76, 4.18], "O105": [2.78, 10.13, 6.31], "O106": [4.37, 9.18, 3.05], "O107": [5.03, 2.86, 8.65], "Br108": [0.52, 9.84, 9.56]}}, "gap_in_hse06_ev": 5.63, "gap_in_r2scan_ev": 4.49, "levels": [{"charges": "+1/0", "above_valence_edge_in_hse06_ev": 4.56, "below_conduction_edge_in_hse06_ev": 1.07, "above_valence_edge_in_r2scan_ev": 3.73, "notes_on_hse06": ["Here a carrier lies mainly on the film's atoms beyond the defect's first neighbours at charge 0, in a trap that the film has anyway or that the defect made."]}, {"charges": "0/−1", "above_valence_edge_in_hse06_ev": 4.24, "below_conduction_edge_in_hse06_ev": 1.4, "above_valence_edge_in_r2scan_ev": 3.48, "notes_on_hse06": ["Here a carrier lies mainly on the film's atoms beyond the defect's first neighbours at charge 0 and −1, in a trap that the film has anyway or that the defect made."]}, {"charges": "+1/−1", "above_valence_edge_in_hse06_ev": 4.4, "below_conduction_edge_in_hse06_ev": 1.24, "above_valence_edge_in_r2scan_ev": 3.6, "notes_on_hse06": ["Here a carrier lies mainly on the film's atoms beyond the defect's first neighbours at charge −1, in a trap that the film has anyway or that the defect made."]}], "states_in_hse06": [{"charge": "+1", "unpaired_electrons": 0, "lowest_of_the_charges_tried_at_fermi_levels": "below 4.40 eV", "formation_energy_in_r2scan_ev": 3.21, "correction_included_in_hse06_ev": 0.23, "bonds_of_the_added_Br": "Hf at 2.65, Hf at 2.73, Hf at 2.79 Å", "unpaired_electrons_tried_in_either_method": [0], "starts": {"HSE06": 1, "r²SCAN": 10}, "largest_force_ev_per_angstrom": 0.018, "relaxed_positions_of_atoms_that_moved_over_0.15_angstrom": {"Hf2": [1.25, 7.64, 5.8], "Hf3": [1.52, 4.21, 6.62], "Hf4": [3.98, -0.14, 6.98], "Hf8": [6.84, 2.94, 9.62], "Hf9": [0.2, 3.49, 9.94], "Hf20": [9.13, 0.86, 10.46], "Hf21": [6.99, 10.28, 8.26], "Hf22": [10.05, 8.28, 8.63], "Hf27": [1.15, 12.23, 7.61], "Hf31": [7.97, 7.55, 5.81], "Hf34": [1.46, 9.1, 11.44], "O37": [3.5, 9.0, 11.08], "O38": [9.23, 8.68, 4.75], "O39": [4.16, 0.35, 5.06], "O40": [8.7, 4.09, 3.2], "O41": [2.07, 2.28, 6.26], "O42": [9.69, 5.35, 9.52], "O44": [7.54, 1.16, 9.07], "O47": [0.26, 12.3, 9.41], "O50": [10.4, 3.33, 7.59], "O51": [8.84, 2.93, 10.32], "O52": [10.44, 3.94, 5.22], "O53": [4.59, 2.72, 5.6], "O54": [3.12, 7.04, 5.08], "O56": [5.19, 9.17, 7.69], "O57": [0.4, 10.77, 0.52], "O63": [7.01, 4.85, 10.65], "O64": [4.0, 1.27, 2.68], "O66": [3.11, 1.08, 8.34], "O69": [10.47, 4.32, 0.79], "O70": [8.26, 10.73, 0.43], "O71": [8.73, 7.11, 7.69], "O72": [0.07, 8.6, 7.0], "O74": [8.9, 9.8, 9.27], "O82": [3.6, 5.1, 7.28], "O84": [7.79, 6.99, 3.75], "O87": [9.82, 11.06, 3.36], "O91": [6.08, 6.14, 7.48], "O93": [3.42, 7.53, 8.13], "O94": [6.63, 7.56, 9.57], "O97": [9.29, 1.87, 1.55], "O103": [1.2, 6.11, 7.37], "O105": [2.84, 9.35, 6.06], "O107": [5.04, 3.14, 8.73], "Br108": [1.66, 9.88, 8.91]}}, {"charge": "0", "unpaired_electrons": 1, "carriers": "some trapped elsewhere in the film", "formation_energy_in_r2scan_ev": 6.94, "bonds_of_the_added_Br": "Hf at 2.67, Hf at 2.84, Hf at 2.94, Hf at 3.15 Å", "atoms_with_most_spin": [{"atom": "Hf34", "spin": 0.28, "from_the_added_atom_angstrom": 2.7, "bonds": "O at 1.96, O at 2.07, O at 2.10, O at 2.12, O at 2.23, Br at 2.67 Å"}, {"atom": "Hf22", "spin": 0.19, "from_the_added_atom_angstrom": 3.2, "bonds": "O at 1.90, O at 2.02, O at 2.05, O at 2.07, O at 2.31 Å"}, {"atom": "Hf20", "spin": 0.12, "from_the_added_atom_angstrom": 3.7, "bonds": "O at 1.99, O at 2.02, O at 2.06, O at 2.10, O at 2.15, O at 2.19 Å"}], "other_minima": [{"uncorrected_energy_over_this_in_hse06_ev": 0.2, "unpaired_electrons": 1}], "unpaired_electrons_tried_in_either_method": [1], "starts": {"HSE06": 4, "r²SCAN": 17}, "largest_force_ev_per_angstrom": 0.008, "relaxed_positions_of_atoms_that_moved_over_0.15_angstrom": {"Hf1": [2.85, 9.87, 4.0], "Hf2": [1.21, 7.75, 5.8], "Hf3": [1.5, 4.27, 6.57], "Hf4": [3.96, -0.15, 6.96], "Hf9": [0.19, 3.43, 9.96], "Hf17": [3.46, 2.41, 9.83], "Hf18": [4.64, 7.12, 6.45], "Hf20": [9.29, 0.55, 10.15], "Hf27": [1.2, 12.25, 7.5], "Hf31": [7.99, 7.56, 5.83], "O37": [3.51, 8.92, 11.14], "O38": [9.49, 8.61, 4.94], "O39": [4.17, 0.35, 5.04], "O41": [2.02, 2.35, 6.16], "O42": [9.71, 5.31, 9.52], "O45": [7.56, 4.0, 7.97], "O47": [0.37, 12.25, 9.3], "O50": [10.4, 3.32, 7.55], "O52": [10.42, 3.97, 5.19], "O53": [4.58, 2.73, 5.57], "O54": [3.09, 7.05, 5.1], "O56": [5.18, 9.13, 7.64], "O61": [1.22, 8.7, 3.97], "O64": [3.99, 1.27, 2.65], "O66": [3.19, 1.29, 8.14], "O71": [8.73, 7.11, 7.7], "O72": [0.28, 8.68, 7.25], "O77": [10.76, 6.53, 4.46], "O80": [2.34, 4.42, 4.74], "O82": [3.59, 5.06, 7.25], "O91": [6.08, 6.08, 7.49], "O93": [3.44, 7.48, 8.1], "O103": [1.18, 6.13, 7.37], "O105": [2.79, 9.39, 6.0], "O107": [5.13, 3.14, 8.76], "Br108": [2.14, 9.98, 8.93]}}, {"charge": "−1", "unpaired_electrons": 0, "carriers": "some trapped elsewhere in the film", "lowest_of_the_charges_tried_at_fermi_levels": "above 4.40 eV", "formation_energy_in_r2scan_ev": 10.42, "correction_included_in_hse06_ev": -0.05, "bonds_of_the_added_Br": "Hf at 2.69, Hf at 2.85, Hf at 2.87, Hf at 3.01 Å", "trapped_pairs": [{"what": "a pair of electrons", "mainly_on": [{"atom": "Hf34", "share": 0.22, "from_the_added_atom_angstrom": 2.7, "bonds": "O at 1.96, O at 2.07, O at 2.14, O at 2.16, O at 2.23, Br at 2.69 Å"}, {"atom": "Hf20", "share": 0.2, "from_the_added_atom_angstrom": 3.7, "bonds": "O at 1.99, O at 2.04, O at 2.04, O at 2.10, O at 2.20, O at 2.44 Å"}, {"atom": "Hf22", "share": 0.2, "from_the_added_atom_angstrom": 3.3, "bonds": "O at 1.90, O at 2.04, O at 2.07, O at 2.08, O at 2.33 Å"}]}], "other_minima": [{"uncorrected_energy_over_this_in_hse06_ev": 0.21, "unpaired_electrons": 0}, {"uncorrected_energy_over_this_in_hse06_ev": 0.5, "unpaired_electrons": 2}], "unpaired_electrons_tried_in_either_method": [0, 2], "starts": {"HSE06": 3, "r²SCAN": 28}, "largest_force_ev_per_angstrom": 0.021, "relaxed_positions_of_atoms_that_moved_over_0.15_angstrom": {"Hf1": [2.85, 9.88, 3.98], "Hf2": [1.21, 7.76, 5.82], "Hf3": [1.5, 4.27, 6.56], "Hf4": [3.95, -0.15, 6.95], "Hf9": [0.18, 3.41, 9.97], "Hf17": [3.48, 2.42, 9.81], "Hf18": [4.65, 7.1, 6.44], "Hf20": [9.38, 0.34, 10.09], "Hf27": [1.2, 12.24, 7.49], "Hf31": [8.0, 7.58, 5.84], "Hf33": [5.37, 4.14, 6.88], "O37": [3.49, 8.91, 11.14], "O38": [9.52, 8.62, 4.96], "O39": [4.17, 0.35, 5.03], "O41": [2.01, 2.35, 6.14], "O42": [9.72, 5.31, 9.52], "O45": [7.58, 3.99, 7.97], "O47": [0.37, 12.24, 9.27], "O50": [10.41, 3.31, 7.53], "O52": [10.42, 3.98, 5.17], "O53": [4.58, 2.73, 5.55], "O54": [3.09, 7.06, 5.09], "O56": [5.18, 9.12, 7.61], "O61": [1.22, 8.69, 3.96], "O64": [3.99, 1.28, 2.63], "O65": [6.28, 7.7, 1.03], "O66": [3.21, 1.34, 8.1], "O71": [8.68, 7.15, 7.71], "O72": [0.31, 8.67, 7.29], "O76": [8.86, 7.35, 10.53], "O77": [10.76, 6.54, 4.46], "O80": [2.35, 4.42, 4.74], "O82": [3.59, 5.03, 7.25], "O91": [6.07, 6.05, 7.49], "O93": [3.43, 7.46, 8.07], "O103": [1.19, 6.13, 7.34], "O105": [2.77, 9.41, 5.99], "O107": [5.17, 3.12, 8.77], "Br108": [2.28, 10.0, 8.92]}}]}